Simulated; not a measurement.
{"formula": "NaSr3NbO6", "space_group": "R-3c", "property": "infrared spectrum", "method": {"name": "r²SCAN, from the harmonic vibrations at Γ and the Born charges", "program": "dft", "known_error": "In our tests of r²SCAN on 200 measured infrared and Raman lines of 41 crystals, half of the frequencies were within 1.6% and nine in ten within 7%, soft ones worst, but no intensity was compared with a measurement."}, "notes": ["By symmetry, the optical modes are 4A1g + 10Eg, seen in Raman spectra alone; 6A2u + 11Eu, seen in infrared spectra alone; and 5A1u + 6A2g, seen in neither.", "Only a few kinds of bond are examined in naming a mode's motion, so it may also stretch others.", "The lines are at their harmonic, transverse frequencies. Stability away from Γ wasn't calculated. Intensities are areas, averaged over directions and for a mole of the formula as it's written. A relative one has the largest as 100, and is null where symmetry forbids the line. Brackets give the direction of the field that is absorbed. Only the main shares of the kinetic energy are given.", "The remaining notes are on the crystal's structure and ground state.", "In a wide-gap oxide of Ti, V, Nb, Ta, Mo or W, the gap in r²SCAN is typically 0 to 15% below the measured edge of absorption, by our tests."], "structure": {"cell": {"a": 9.781, "c": 11.579}, "sites": [["Na", "6a", 0, 0, 0.25], ["Sr", "18e", 0.3522, 0, 0.25], ["Nb", "6b", 0, 0, 0], ["O", "36f", 0.0256, 0.1792, 0.4004]], "relaxed_in": "r²SCAN", "starting_structure": "a calculated one from the Materials Project"}, "values": {"infrared_active_lines": 17, "strongest_line_cm-1": 328, "its_intensity_km_per_mol": 2181, "total_intensity_km_per_mol": 9685, "highest_polar_longitudinal_frequency_cm-1": 653, "lines": [{"frequency_cm-1": 97, "symmetry": "Eu (⊥ c)", "relative_intensity": 2, "raman_active": false, "kinetic_energy": "Sr 86%"}, {"frequency_cm-1": 98, "symmetry": "A2u (∥ c)", "relative_intensity": 0, "raman_active": false, "kinetic_energy": "Sr 71%, Nb 17%"}, {"frequency_cm-1": 112, "symmetry": "A1g", "relative_intensity": null, "raman_active": true, "kinetic_energy": "Sr 98%"}, {"frequency_cm-1": 119, "symmetry": "Eg", "relative_intensity": null, "raman_active": true, "kinetic_energy": "Sr 73%, Na 18%"}, {"frequency_cm-1": 124, "symmetry": "A2g", "relative_intensity": null, "raman_active": false, "kinetic_energy": "Sr 99%"}, {"frequency_cm-1": 124, "symmetry": "Eu (⊥ c)", "relative_intensity": 2, "raman_active": false, "kinetic_energy": "Sr 69%, Nb 19%"}, {"frequency_cm-1": 125, "symmetry": "A1u", "relative_intensity": null, "raman_active": false, "kinetic_energy": "Sr 74%, Nb 20%"}, {"frequency_cm-1": 139, "symmetry": "Eg", "relative_intensity": null, "raman_active": true, "kinetic_energy": "Sr 74%, Na 18%"}, {"frequency_cm-1": 156, "symmetry": "Eg", "relative_intensity": null, "raman_active": true, "kinetic_energy": "Sr 89%"}, {"frequency_cm-1": 164, "symmetry": "A2u (∥ c)", "relative_intensity": 6, "raman_active": false, "kinetic_energy": "Sr 62%, Nb 18%"}, {"frequency_cm-1": 172, "symmetry": "Eu (⊥ c)", "relative_intensity": 41, "raman_active": false, "kinetic_energy": "Na 43%, O 28%, Sr 20%"}, {"frequency_cm-1": 173, "symmetry": "A2g", "relative_intensity": null, "raman_active": false, "kinetic_energy": "O 97%", "motion": "turns NbO₆ groups"}, {"frequency_cm-1": 182, "symmetry": "Eu (⊥ c)", "relative_intensity": 48, "raman_active": false, "kinetic_energy": "O 39%, Nb 36%, Sr 21%", "motion": "shifts NbO₆ groups"}, {"frequency_cm-1": 187, "symmetry": "A2g", "relative_intensity": null, "raman_active": false, "kinetic_energy": "Sr 95%"}, {"frequency_cm-1": 196, "symmetry": "Eg", "relative_intensity": null, "raman_active": true, "kinetic_energy": "Sr 54%, Na 32%"}, {"frequency_cm-1": 197, "symmetry": "A1u", "relative_intensity": null, "raman_active": false, "kinetic_energy": "Nb 47%, O 30%, Sr 22%", "motion": "shifts NbO₆ groups"}, {"frequency_cm-1": 203, "symmetry": "Eu (⊥ c)", "relative_intensity": 8, "raman_active": false, "kinetic_energy": "Na 33%, Sr 32%, O 25%"}, {"frequency_cm-1": 213, "symmetry": "A2u (∥ c)", "relative_intensity": 3, "raman_active": false, "kinetic_energy": "O 91%", "motion": "bends NbO₆ groups"}, {"frequency_cm-1": 214, "symmetry": "A1g", "relative_intensity": null, "raman_active": true, "kinetic_energy": "O 98%", "motion": "turns NbO₆ groups"}, {"frequency_cm-1": 221, "symmetry": "Eg", "relative_intensity": null, "raman_active": true, "kinetic_energy": "O 96%", "motion": "turns NbO₆ groups"}, {"frequency_cm-1": 232, "symmetry": "Eg", "relative_intensity": null, "raman_active": true, "kinetic_energy": "O 65%, Na 30%", "motion": "turns NbO₆ groups"}, {"frequency_cm-1": 260, "symmetry": "Eu (⊥ c)", "relative_intensity": 3, "raman_active": false, "kinetic_energy": "O 95%", "motion": "bends NbO₆ groups"}, {"frequency_cm-1": 269, "symmetry": "A1u", "relative_intensity": null, "raman_active": false, "kinetic_energy": "O 97%", "motion": "bends NbO₆ groups"}, {"frequency_cm-1": 293, "symmetry": "Eu (⊥ c)", "relative_intensity": 5, "raman_active": false, "kinetic_energy": "O 92%", "motion": "bends NbO₆ groups"}, {"frequency_cm-1": 303, "symmetry": "A2u (∥ c)", "relative_intensity": 69, "raman_active": false, "kinetic_energy": "O 52%, Na 43%"}, {"frequency_cm-1": 309, "symmetry": "A2g", "relative_intensity": null, "raman_active": false, "kinetic_energy": "Na 94%"}, {"frequency_cm-1": 328, "symmetry": "Eu (⊥ c)", "relative_intensity": 100, "raman_active": false, "kinetic_energy": "Nb 53%, O 35%", "motion": "bends NbO₆ groups"}, {"frequency_cm-1": 360, "symmetry": "A2u (∥ c)", "relative_intensity": 8, "raman_active": false, "kinetic_energy": "Na 37%, Nb 34%, O 28%", "motion": "bends NbO₆ groups"}, {"frequency_cm-1": 380, "symmetry": "Eu (⊥ c)", "relative_intensity": 21, "raman_active": false, "kinetic_energy": "O 72%, Nb 23%", "motion": "bends NbO₆ groups"}, {"frequency_cm-1": 384, "symmetry": "Eg", "relative_intensity": null, "raman_active": true, "kinetic_energy": "O 100%", "motion": "bends NbO₆ groups"}, {"frequency_cm-1": 389, "symmetry": "A2g", "relative_intensity": null, "raman_active": false, "kinetic_energy": "O 96%", "motion": "bends NbO₆ groups"}, {"frequency_cm-1": 406, "symmetry": "Eg", "relative_intensity": null, "raman_active": true, "kinetic_energy": "O 100%", "motion": "bends NbO₆ groups"}, {"frequency_cm-1": 408, "symmetry": "A1u", "relative_intensity": null, "raman_active": false, "kinetic_energy": "O 74%, Nb 24%", "motion": "bends NbO₆ groups"}, {"frequency_cm-1": 426, "symmetry": "A1g", "relative_intensity": null, "raman_active": true, "kinetic_energy": "O 100%", "motion": "bends NbO₆ groups"}, {"frequency_cm-1": 451, "symmetry": "A2u (∥ c)", "relative_intensity": 54, "raman_active": false, "kinetic_energy": "O 89%", "motion": "stretches Nb–O antisymmetrically"}, {"frequency_cm-1": 455, "symmetry": "Eu (⊥ c)", "relative_intensity": 13, "raman_active": false, "kinetic_energy": "O 96%", "motion": "stretches Nb–O antisymmetrically"}, {"frequency_cm-1": 512, "symmetry": "A1u", "relative_intensity": null, "raman_active": false, "kinetic_energy": "O 93%", "motion": "stretches Nb–O antisymmetrically"}, {"frequency_cm-1": 516, "symmetry": "Eg", "relative_intensity": null, "raman_active": true, "kinetic_energy": "O 100%", "motion": "stretches Nb–O antisymmetrically"}, {"frequency_cm-1": 520, "symmetry": "Eu (⊥ c)", "relative_intensity": 60, "raman_active": false, "kinetic_energy": "O 89%", "motion": "stretches Nb–O antisymmetrically"}, {"frequency_cm-1": 560, "symmetry": "Eg", "relative_intensity": null, "raman_active": true, "kinetic_energy": "O 99%", "motion": "stretches Nb–O antisymmetrically"}, {"frequency_cm-1": 700, "symmetry": "A2g", "relative_intensity": null, "raman_active": false, "kinetic_energy": "O 99%", "motion": "stretches Nb–O symmetrically"}, {"frequency_cm-1": 703, "symmetry": "A1g", "relative_intensity": null, "raman_active": true, "kinetic_energy": "O 100%", "motion": "stretches Nb–O symmetrically"}]}, "ground_state": {"method": "r²SCAN", "program": "dft", "energy_above_hull_meV_per_atom": 0, "magnetic_order": "none"}, "notes_on_the_results": {"notes": ["The Born charges, as means over directions and each element's atoms, are 0.97 for Na, 2.51 for Sr, 6.22 for Nb and −2.46 for O. A line's dipole needn't follow from the mean Born charges, since their principal values run from 0.79 to 1.33 for Na, from 2.09 to 3.00 for Sr and from −3.85 to −1.65 for O."]}, "run_times": {"this_property": ["r²SCAN DFPT Γ-point phonons, permittivity and Born charges with their ground state (22 atoms, 32 k-points, further k-points of its own for the field's response): 32 s on 16 vCPUs (AMD EPYC)."]}}